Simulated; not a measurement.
{"formula": "Mg2TiRh5B2", "space_group": "P4/mbm", "property": "Bader charges", "method": {"name": "r²SCAN, with Bader's analysis of the density", "program": "our DFT code", "known_error": "In our tests on over 100 crystals, our DFT code's and VASP's mean charges of an element differed by 0.01 e in the median, and by about 0.3 e at most, in perchlorates, where our DFT code's match a calculation with all the electrons."}, "notes": ["Sites are numbered by element in the order of the structure's list, and are given only where an element's atoms differ by 0.05 e or more.", "A Bader charge is not an oxidation state: in a salt it's usually smaller, and in an alloy it also counts how the atoms share the space.", "Our own script averages the atoms' charges, and gives any maximum of the density on a bond between two like atoms of a non-metal or metalloid to those atoms.", "Electrons between the atoms, as in an electride, count as an atom's unless the density has a maximum there."], "structure": {"cell": {"a": 9.388, "c": 2.936}, "sites": [["Mg", "4g", 0.1764, 0.6764, 0], ["Ti", "2a", 0, 0, 0], ["Rh", "2c", 0, 0.5, 0.5], ["Rh", "8j", 0.071, 0.2163, 0.5], ["B", "4g", 0.3764, 0.8764, 0]], "relaxed_in": "r²SCAN", "starting_structure": "a calculated one from the Materials Cloud three-dimensional crystals database, as copied in the data set Massive Atomic Diversity"}, "values": {"mean_charges_e": {"Mg": 1.63, "Ti": 1.46, "Rh": -0.92, "B": -0.05}, "charges_of_unlike_sites_e": {"Rh1": -0.68, "Rh2": -0.98}, "mean_basin_volumes_Å3": {"Mg": 5.3, "Ti": 9.1, "Rh": 18.9, "B": 7.5}}, "ground_state": {"method": "r²SCAN", "program": "our DFT code", "energy_above_hull_meV_per_atom": 2, "magnetic_order": "none"}, "run_times": {"this_property": ["Our DFT code, r²SCAN single point with Bader charges (20 atoms, 352 k-points): 15 s on 16 vCPUs (AMD EPYC)."]}}